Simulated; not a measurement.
{"formula": "Sc3Ga2Al", "space_group": "Cmmm", "property": "optical response and colour of a metal", "method": {"name": "r²SCAN", "program": "dft", "known_error": "In our tests on 21 metals, its reflectance near 633 nm missed the measured one by 4 percentage points in the median, but by 19 to 28 in copper, TiN and AuAl₂, and in an earlier test by 38 in VN."}, "notes": ["The spectrum is that of independent particles, without local fields or spin–orbit coupling. The free electrons' damping isn't calculated, but taken as 0.1 eV. The transitions between bands are smeared by 0.1 eV, and their lifetimes, which would smooth peaks and dips, are left out.", "A reflectance is a flat surface's at normal incidence, and the colour is that of its mirror reflection in daylight. They and ε are means over polarisations. The film is free-standing and has that mean ε, and the sunlight is AM1.5G. The sphere is far smaller than the wavelength, and a value for a range is a mean over photon energy.", "The lowest plasmon is taken as the first energy at which ε₁ rises through zero with an ε₂ under 2, or under 5 if that zero is sharp. The strongest peak of energy loss can lie far higher. Over 8 eV ε₁ often grazes zero, so the plasmon can be many eV wide, and another zero could have counted. Its energy hasn't been tested against measurement."], "values": {"unscreened_plasma_energy_of_free_electrons_eV": 3.56, "least_unscreened_plasma_energy_over_polarisations_eV": 3.42, "polarisation_of_plasmon_and_onset": "none, as they are those of the mean ε", "lowest_plasmon_eV": 14.44, "interband_onset_eV": null, "reflectance_percent": {"450 nm": 55, "550 nm": 59, "633 nm": 61, "650 nm": 61}, "permittivity_at_633_nm": {"ε1": -2.0, "ε2": 29}, "interband_ε2": {"0.5 eV": 13, "0.75 eV": 16, "1 eV": 22, "1.25 eV": 34, "1.5 eV": 40, "2 eV": 28, "3 eV": 16, "5 eV": 7.6}, "plasmonic_quality_−ε1/ε2_at_633_nm": 0.07, "colour_CIELAB": {"L*": 81, "a*": 0, "b*": 3, "C*": 3}, "sunlight_absorbed_by_an_opaque_piece_percent": 42, "daylight_through_a_10_nm_film_percent": 18, "width_of_hyperbolic_range_eV": 0.0, "absorption_of_a_small_sphere_in_water_um2_per_um3": {"400 to 700 nm": 13, "700 to 1350 nm": 3.1}, "mean_interband_ε2_from_800_to_2500_nm": 26}, "structure": {"cell": {"a": 4.736, "b": 14.218, "c": 3.353}, "sites": [["Sc", "2a", 0, 0, 0], ["Sc", "4i", 0, 0.3293, 0], ["Ga", "4j", 0, 0.1626, 0.5], ["Al", "2c", 0.5, 0, 0.5]], "relaxed_in": "r²SCAN", "starting_structure": "a calculated one from the Alexandria database"}, "ground_state": {"method": "r²SCAN", "program": "dft", "energy_above_hull_meV_per_atom": 57, "magnetic_order": "none"}, "notes_on_the_results": {"notes": ["The free electrons' plasma energy is 3.56 eV (3.6 along a, 3.4 along b and 3.6 along c). The mean ε₁ first rises through zero at 0.59 eV, but with an ε₂ of 21 that is too damped to count as a plasmon. The lowest zero that is sharp, or has little loss, is the plasmon at 14.44 eV.", "Up to 8 eV, the mean ε₂ of the transitions between bands has local peaks of 42 at 1.4 eV and 12 at 5.9 eV. It is already over 1 at 0.3 eV, the lowest energy that is looked at, so no onset is given. A clear window, in which it stays under 1 just above the plasmon, is looked for only where the plasmon lies under 5 eV.", "The absorption of a small sphere of it in water has no strong, clear peak between 0.5 and 5 eV, but rises to 63 μm² per μm³ by 5 eV. The sphere's plasmon needs ε₁ near −3.5 and a small ε₂.", "From 5.37 eV to 5.60 eV, ε₁ is negative for one polarisation and positive for another. But to count as hyperbolic it has to be larger in size than ε₂ in both, and no such range is 0.05 eV wide. Within that stretch it comes nearest at 5.41 eV, where ε is 0.21 + 7.3i along a, −0.08 + 8.0i along b and −0.22 + 7.6i along c."]}, "run_times": {"this_property": ["r²SCAN single point with independent-particle optics (6 atoms, 486 k-points, 82 bands, k·p interpolation between the k-points): 62 s on 4 vCPUs (AMD EPYC)."]}}